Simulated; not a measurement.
{"formula": "Bi25GaO39", "space_group": "P1", "property": "point defect", "of": {"defect": "Cl on O's site", "site": ["O", "1a", 0.1558, 1.0021, 0.7067]}, "method": {"name": "HSE06 supercell at one k-point, with the atoms held where r²SCAN left them after a search in PBEsol, and corrected for its size", "program": "VASP 6.6.1, with our DFT code for the band gap and the permittivities, and pydefect 0.10.1 for the correction"}, "notes": ["Charges from +1 to −1 were calculated, in a supercell of 130 atoms whose images lie 10.2 Å apart. There, at one mean-value k-point, away from Γ, VASP relaxed 13 defect structures with PBEsol, and then, with r²SCAN, the best at each charge that the defect held. A relaxation stops, often at its first step in the second functional, once it is predicted to gain under 4 meV more in the first or 8 meV in the second, and that gain is counted. One that runs out of steps may have up to 50 meV left. The size correction (after Kumagai and Oba) uses a static permittivity of 38 to 48 by axis. Of three sites it is on the one that is lowest at a charge of +1, by 0.03 and 0.90 eV in PBEsol. Its other charges were started only there, and on another site its levels may differ. Of the 39 sites that O has, only three were calculated.", "But for a few atoms, the crystal's cell is nearly 2 copies of a smaller one. The smaller cell's bands and phonon branches are folded into this one's zone, so a gap may be direct, or a state or mode lie at Γ, only by that folding.", "Only the nearest neighbours are listed, so longer bonds may be left out.", "In such a compound of Bi, HSE06's gap may be too wide as well as too narrow, and the levels' depths err with it.", "The remaining notes are on the crystal's structure and ground state.", "With spin–orbit coupling a gap in r²SCAN is usually too narrow, so it needn't be nearer the real one than the gap without."], "caution": "The crystal's structure or ground state is in some doubt; see the notes after the results.", "structure": {"cell": {"a": 8.879, "b": 8.917, "c": 14.404, "alpha": 90.49, "beta": 90.35, "gamma": 109.78}, "sites": [["Bi", "1a", 0, 0, 0], ["Bi", "1a", -0.0093, 0.3274, 0.5182], ["Bi", "1a", 0.0312, 0.6745, 0.6737], ["Bi", "1a", 0.094, 0.6238, 0.9245], ["Bi", "1a", 0.1637, 0.8296, 0.1884], ["Bi", "1a", 0.2048, 0.1954, 0.3286], ["Bi", "1a", 0.2458, 0.0747, 0.5759], ["Bi", "1a", 0.2575, 0.734, 0.435], ["Bi", "1a", 0.2844, 0.4213, 0.7579], ["Bi", "1a", 0.3459, 0.0473, 0.8391], ["Bi", "1a", 0.3502, 0.3806, 0.0089], ["Bi", "1a", 0.4443, 0.594, 0.237], ["Bi", "1a", 0.4908, 0.8289, 0.6709], ["Bi", "1a", 0.4948, 0.4823, 0.5016], ["Bi", "1a", 0.5032, 0.8379, 0.0175], ["Bi", "1a", 0.5411, 0.1866, 0.167], ["Bi", "1a", 0.593, 0.1214, 0.4161], ["Bi", "1a", 0.6543, 0.3284, 0.6891], ["Bi", "1a", 0.7102, 0.6765, 0.8521], ["Bi", "1a", 0.7547, 0.257, 0.9379], ["Bi", "1a", 0.7982, 0.9295, 0.247], ["Bi", "1a", 0.8206, 0.867, 0.5095], ["Bi", "1a", 0.8438, 0.5477, 0.3373], ["Bi", "1a", 0.9154, 0.0828, 0.7451], ["Bi", "1a", 0.9961, 0.3606, 0.1574], ["Ga", "1a", 0.7668, 0.6047, 0.0902], ["O", "1a", 0.0086, 0.1058, 0.2107], ["O", "1a", 0.0166, 0.6088, 0.4567], ["O", "1a", 0.09, 0.3192, 0.0326], ["O", "1a", 0.1558, 1.0021, 0.7067], ["O", "1a", 0.1846, 0.6669, 0.7815], ["O", "1a", 0.1971, 0.1494, 0.9042], ["O", "1a", 0.211, 0.6635, 0.2725], ["O", "1a", 0.2583, 0.7239, 0.5929], ["O", "1a", 0.2652, 0.8326, 0.9738], ["O", "1a", 0.274, 0.3154, 0.5927], ["O", "1a", 0.2945, 0.357, 0.2209], ["O", "1a", 0.3094, 0.035, 0.2794], ["O", "1a", 0.3195, 0.5284, 0.4202], ["O", "1a", 0.3334, 0.5278, 0.9015], ["O", "1a", 0.3853, 0.6059, 0.0924], ["O", "1a", 0.4484, 0.2858, 0.4044], ["O", "1a", 0.4572, 0.2952, 0.7886], ["O", "1a", 0.4773, 0.9274, 0.148], ["O", "1a", 0.4813, 0.0995, 0.604], ["O", "1a", 0.4893, 0.5909, 0.7082], ["O", "1a", 0.52, 0.1123, 0.9623], ["O", "1a", 0.5749, 0.8025, 0.537], ["O", "1a", 0.652, 0.5077, 0.1947], ["O", "1a", 0.6656, 0.5053, 0.9823], ["O", "1a", 0.6897, 0.6434, 0.404], ["O", "1a", 0.688, 0.1842, 0.2799], ["O", "1a", 0.7022, 0.1613, 0.7723], ["O", "1a", 0.7578, 0.3299, 0.4711], ["O", "1a", 0.7689, 0.2241, 0.0926], ["O", "1a", 0.7829, 0.819, 0.0941], ["O", "1a", 0.7695, 0.8501, 0.7222], ["O", "1a", 0.8127, 0.5292, 0.7844], ["O", "1a", 0.8247, 0.0418, 0.919], ["O", "1a", 0.8202, 0.0214, 0.4028], ["O", "1a", 0.8837, 0.0989, 0.5922], ["O", "1a", 0.9582, 0.7959, 0.2854], ["O", "1a", 0.9575, 0.7942, 0.9038], ["O", "1a", 0.9662, 0.4203, 0.6475], ["O", "1a", 0.972, 0.5912, 0.0987]], "relaxed_in": "r²SCAN", "starting_structure": "a calculated one from the Materials Project"}, "values": {"host_band_gap_eV": 3.42, "stable_charges": [1, -1], "transition_levels": [{"charges": "+1/-1", "above_valence_band_eV": 2.9, "below_conduction_band_eV": 0.53}]}, "ground_state": {"method": "r²SCAN", "program": "our DFT code", "energy_above_hull_meV_per_atom": 3, "magnetic_order": "none"}, "notes_on_the_results": {"notes": ["VASP then ran HSE06 on four of the defect's structures and on the perfect cell, with the atoms held. Those are the states that were stable in r²SCAN or might become so, and the hybrid hasn't tested any other charge. The valence-band top is the perfect cell's highest level, moved by r²SCAN's step from its k-point to the true top, and the gap of 3.4 eV is HSE06's by our DFT code. These values leave out spin–orbit coupling, which narrows the ground state's gap by 0.26 eV.", "As the Fermi level rises through the gap, the defect's charge goes from +1 to −1. (+1/−1) lies 2.90 eV above the valence-band top and 0.53 eV below the conduction-band bottom. It takes more than one electron at once (negative U), and there the charge 0 lies 0.26 eV higher.", "Counting from the valence-band top, the study from r²SCAN's energies, in the same gap, has (+1/−1) at 2.85 eV.", "At a charge of +1, it has 4 Bi at 2.70 to 2.90 Å and 5 O at 3.24 to 3.29 Å, where O had 4 Bi at 2.07 to 2.79 Å and 5 O at 3.09 to 3.28 Å. At a charge of −1, it has 4 Bi at 2.78 to 3.04 Å and 5 O at 3.11 to 3.17 Å, where O had 4 Bi at 2.07 to 2.79 Å and 4 O at 3.09 to 3.28 Å, and lies 0.5 Å off the site, and one O atom has moved 0.8 Å away from the defect's site.", "The remaining notes are on the crystal's structure and ground state.", "The ground state's band edges weren't searched for again with spin–orbit coupling, so its gap with that may be too wide.", "Without spin–orbit coupling, a wide gap in r²SCAN of an oxide of Bi is typically within about 10% of the measured edge of absorption."], "on_the_method": {"known_error": "Twenty donors' levels were 0.13 eV from measured ones on average, but the eight deeper than 0.1 eV were 0.3 off and the worst 1.2."}}, "run_times": {"this_property": ["Our DFT code, r²SCAN single point (65 atoms, 12 k-points): 31 s on 16 vCPUs (AMD EPYC).", "Our DFT code, HSE06 single point with band energies (65 atoms, 6 k-points, bands at 1 k-point): 9.2 min on 32 vCPUs (AMD EPYC).", "Our DFT code, r²SCAN single point with band energies (65 atoms, 18 k-points, bands at 4 k-points): 32 s on 16 vCPUs (AMD EPYC).", "Our DFT code, r²SCAN DFPT Γ-point phonons, permittivity and Born charges with their ground state (65 atoms, 18 k-points, further k-points of its own for the field's response): 2.3 h on 16 vCPUs (AMD EPYC).", "pydefect, finite-size charge corrections, 20 runs: 2 to 17 s each on 4 vCPUs (AMD EPYC), summing to 94 s.", "Its runs, timed or not, include those on the perfect crystal, and the semilocal search for the defect's structures."]}}